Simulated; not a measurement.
{"material": "amorphous Hf₅₄Al₄₆ oxynitride with 44% N", "nominal_atomic_percent": {"Al": 18.77, "Hf": 22.03, "N": 26.05, "O": 33.15}, "how_its_cells_were_made": "The learned potential PET-MAD-S 1.6 cooled 6 melts of about 100 atoms (starting temperature 4000 to 4300 K) at 89 to 95 K/ps, with its pressure corrected to DFT's, to 45% of their starting temperature, and then to 300 K in a few ps. VASP, in r²SCAN+rVV10 without spin, then relaxed each glass's atoms and volume at 0 K. Springs kept the hot anions from pairing. So fast a quench leaves more disorder than a real glass has, and the composition may really crystallise or unmix.", "cell": "Number 1 of 6. One cell's values scatter about the glass's.", "atoms_in_the_cell": {"Al": 19, "Hf": 23, "N": 27, "O": 34}, "structure": {"method": "A learned potential's quench, last relaxed in r²SCAN+rVV10 by our DFT code.", "cubic_cell_side_angstrom": 10.715, "positions_angstrom": {"Al": [[3.77, 8.7, 0.1], [1.5, 5.41, 2.01], [8.96, 3.12, 7.03], [2.41, 6.76, 5.35], [8.26, 5.89, 7.61], [2.18, 1.93, 4.03], [3.81, 5.33, 10.71], [1.35, 8.32, 2.71], [3.81, 3.91, 5.05], [5.43, 5.29, 7.47], [8.88, 9.03, 6.97], [9.72, 10.58, 1.7], [6.85, 3.77, 5.27], [6.15, 6.83, 9.82], [2.67, 3.25, 1.48], [1.12, 2.5, 6.76], [8.71, 8.36, 9.55], [3.27, 3.45, 8.67], [2.85, 6.47, 8.56]], "Hf": [[9.86, 0.88, 9.5], [9.42, 8.91, 4.19], [6.56, 10.39, 4.89], [1.99, 0.23, 1.55], [9.51, 1.91, 4.46], [5.12, 1.8, 2.93], [7.04, 6.91, 4.83], [4.7, 1.59, 10.34], [1.1, 7.67, 10.48], [4.11, 9.22, 3.1], [10.02, 3.37, 1.69], [0.3, 4.31, 9.48], [6.84, 9.69, 1.07], [0.53, 7.62, 7.42], [10.02, 5.16, 4.73], [6.44, 4.71, 1.91], [4.17, 1.18, 6.54], [6.94, 0.51, 8.48], [1.58, 9.97, 5.09], [8.63, 6.99, 1.64], [7.77, 3.75, 9.82], [2.11, 10.64, 8.54], [4.65, 8.51, 6.95]], "N": [[2.5, 8.97, 1.48], [0.93, 6.22, 8.99], [3.03, 0.24, 3.58], [10.38, 3.32, 5.95], [8.28, 4.88, 1.01], [8.58, 10.0, 8.54], [9.13, 7.44, 7.93], [6.85, 5.47, 8.69], [10.56, 9.13, 6.0], [7.95, 5.26, 5.83], [2.97, 10.25, 6.68], [7.34, 7.88, 0.03], [5.84, 10.5, 6.95], [0.97, 4.25, 0.67], [9.17, 6.9, 3.75], [3.99, 5.09, 8.57], [0.26, 9.79, 2.96], [2.39, 8.22, 4.2], [2.79, 7.49, 7.03], [1.0, 9.0, 8.96], [3.8, 1.7, 8.47], [9.58, 2.83, 10.42], [3.12, 7.04, 10.32], [5.92, 10.6, 2.83], [2.73, 2.57, 5.79], [7.76, 8.66, 5.53], [0.61, 1.2, 8.1]], "O": [[5.05, 8.67, 1.3], [9.82, 7.83, 0.15], [5.31, 3.97, 6.21], [5.89, 2.78, 1.24], [5.97, 10.71, 10.19], [5.52, 5.61, 0.34], [5.2, 8.75, 4.8], [8.5, 0.17, 4.55], [8.44, 9.12, 2.3], [0.71, 6.25, 5.77], [5.45, 1.48, 4.92], [9.54, 1.5, 2.43], [3.4, 5.52, 4.79], [5.64, 6.76, 6.43], [3.53, 3.07, 3.42], [0.71, 1.17, 4.85], [8.44, 1.96, 8.26], [1.59, 3.6, 8.19], [9.0, 3.68, 3.56], [3.2, 5.03, 1.73], [6.13, 3.71, 3.67], [3.6, 1.58, 1.36], [9.18, 4.44, 8.3], [3.46, 3.47, 10.5], [5.14, 8.05, 8.86], [6.72, 6.52, 2.82], [0.6, 4.66, 3.29], [7.86, 2.45, 5.79], [6.3, 2.45, 9.37], [8.52, 0.03, 0.36], [1.38, 2.22, 2.36], [0.34, 0.29, 0.41], [3.3, 10.46, 10.29], [0.73, 6.94, 1.83]]}}, "density": {"method": "The volume that VASP's r²SCAN+rVV10 gave after the learned potential's quench.", "known_error": "It was 4% from the measured density (root mean square) in 45 oxide glasses and dense films.", "g_per_cm3": 7.48}, "thermal_conductivity": {"method": "Calculated by the harmonic theory of Allen and Feldman, in r²SCAN+rVV10 without spin, by our plane-wave PAW DFT code. That relaxed the cell's atoms again at its volume, to 0.003 eV/Å, and found its force constants by perturbation theory, at 500 eV and Γ. They were interpolated to 4×4×4 wavevectors, with the long-ranged forces of the Born charges. A mode's diffusivity sums its couplings to the others by the heat flux, and we gave that sum's delta function a Gaussian's standard deviation of 1.3 meV, which is four spacings of the lower half of the modes. The modes have Bose–Einstein statistics, and the structure is frozen at every temperature. Anharmonicity, the long free paths of sound waves, any electrons' heat and a film's interfaces are left out.", "known_error": "It usually reads low, and it failed its check on films. For about 55 bulk oxide glasses at room temperature, it gave a median 0.8 of the measured value, and 0.65 to 1.1 for eight in ten. About a quarter of those were measured as diffusivities, which we multiplied by our own heat capacities. For 19 oxide and nitride films the median was 0.8 too, but that range was 0.5 to 1.6, and it predicted the changes between one laboratory's films no better than assuming none. In–Zn and In–Ga–Zn oxides read 0.45 to 0.75, and no oxide of Hf or Zr could be checked. Other temperatures are nearly unchecked, and the cold values can be much lower still, as Si₃N₄'s was at 100 K.", "at_300_k_w_per_m_k": 0.849, "along_x_y_and_z_at_300_k_w_per_m_k": [0.825, 0.814, 0.908], "by_temperature_w_per_m_k": {"100 K": 0.359, "150 K": 0.525, "200 K": 0.663, "250 K": 0.769, "300 K": 0.849, "400 K": 0.953, "500 K": 1.01, "600 K": 1.05}}, "dielectric_response": {"method": "Perturbation theory in r²SCAN+rVV10 by our DFT code, on a shifted 2×2×2 mesh, with the ions' part from the harmonic modes at Γ. One soft mode can dominate that part in a cell.", "known_error": "These weren't themselves checked against measurements. In 356 oxide cells both constants were a median 2% above those of a method in VASP, whose static constant erred by about 25% against measured oxides. That one was 1.6 to 1.8 times too high for five of nine films with much La or Zr, and only 0.4 to 0.6 of the four highest measured constants, those of Nb₂O₅, SrTa₂O₆, LaLuO₃ and a bismuth borate.", "electronic_dielectric_constant": 4.87, "static_dielectric_constant": 18.8, "mean_born_charges_e": {"Al": 2.85, "Hf": 4.7, "N": -2.94, "O": -2.43}}, "run_times": ["r²SCAN+rVV10 relaxation, perturbation theory with a field and Allen–Feldman sums in our DFT code (103 atoms): 699 s on 16 vCPUs (AMD EPYC)."]}